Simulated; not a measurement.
{"series": "MoCp2Cl2* + Si* → MoCp2Cl* + SiCl* (Cp is cyclopentadienyl, C5H5) on Mo(110)", "what_changes": "the layer that covers the face", "about": "These values are gathered from the members' own records, and the series may have further members that aren't given here. A pair of members is compared in the methods that have both. The methods disagree on it if two put it in opposite orders, each by more than any stated margin, and it's otherwise too close to tell if one is within that margin. Signs are counted likewise. A percentage is null where the mean size is within the margin. Agreement between methods doesn't show that they're right.", "quantities": [{"quantity": "the top above the reactants, in eV", "methods_and_checks": ["Plane-wave PAW DFT. rev-vdW-DF2 made the structures and vibrations, from starts that learned potentials proposed, and r²SCAN+rVV10, optB88-vdW and RPBE are single points on those structures. optB88-vdW is close kin to rev-vdW-DF2, so their agreement shows little. RPBE has no dispersion, so it binds large fragments too weakly, to the slab and to each other. A star marks what is adsorbed. Energies are electronic, with no zero-point energy unless they say so. PET-MAD ran with D3 dispersion. A covered cell keeps its whole layer, and no barrier to getting through that is counted. Against 15 barriers of small molecules on Ru, Rh, Ir and NiAl, derived from measurements (three are those of functionals that match molecular beams, one of them RPBE), the mean absolute error was 0.41 eV (46% of the mean size) in rev-vdW-DF2, 0.50 (55%) in r²SCAN+rVV10, 0.35 (39%) in optB88-vdW and 0.16 (18%) in RPBE. On average rev-vdW-DF2 put the 7 from the gas 0.56 eV (77%) too low, the 5 splittings on the surface 0.29 eV (31%) too low and the 3 recombinations 0.28 eV (22%) too high. In rev-vdW-DF2, 29 differences between them of over 0.2 eV (0.87 on average) were 58% off, and 86% had the right sign. So rev-vdW-DF2 missed our pass mark (0.2 eV and 25%, with differences under 50% off and 85% right in sign). RPBE met it. Trends between faces are barely tested. No measured case had a halogen, a precursor or a large ligand, or was on Mo or a silicide. That check is of clean faces. Among spectators only two values were checked, water's binding among O on Ru and CO's barrier to burning among O on Rh (with 0.44 of a layer, against the measured 0.5), and the mean absolute error was 0.18 eV (20% of the mean size) in rev-vdW-DF2, 0.33 (37%) in r²SCAN+rVV10, 0.18 (21%) in optB88-vdW and 0.27 (30%) in RPBE. These are too few for a pass."], "members": [{"member": "none", "rev-vdW-DF2": 1.34, "r²SCAN+rVV10": 1.37, "optB88-vdW": 1.28, "RPBE": 0.73}, {"member": "Si*, 20 in the cell, or 11.4 a nm²", "note": "Its own record lists doubts.", "rev-vdW-DF2": 0.77, "r²SCAN+rVV10": 1.04, "optB88-vdW": 0.73, "RPBE": 0.32}], "agreement": {"margin": 0.05, "all methods but RPBE": {"on_each_member's_sign": {"agree": 2, "disagree": 0}, "on_each_pair's_order": {"agree": 1, "disagree": 0}}, "all methods": {"on_each_member's_sign": {"agree": 2, "disagree": 0}, "on_each_pair's_order": {"agree": 1, "disagree": 0}}, "r²SCAN+rVV10 against rev-vdW-DF2": {"on_each_member's_sign": {"agree": 2, "disagree": 0}, "on_each_pair's_order": {"agree": 1, "disagree": 0}, "mean_difference": 0.15, "mean_absolute_difference_as_percent_of_the_mean_size": 14.2, "mean_absolute_difference_in_changes_between_members_as_percent_of_their_mean_size": 42.1}, "optB88-vdW against rev-vdW-DF2": {"on_each_member's_sign": {"agree": 2, "disagree": 0}, "on_each_pair's_order": {"agree": 1, "disagree": 0}, "mean_difference": -0.05, "mean_absolute_difference_as_percent_of_the_mean_size": 4.7, "mean_absolute_difference_in_changes_between_members_as_percent_of_their_mean_size": 3.5}, "RPBE against rev-vdW-DF2": {"on_each_member's_sign": {"agree": 2, "disagree": 0}, "on_each_pair's_order": {"agree": 1, "disagree": 0}, "mean_difference": -0.53, "mean_absolute_difference_as_percent_of_the_mean_size": 50.2, "mean_absolute_difference_in_changes_between_members_as_percent_of_their_mean_size": 28.1}}}]}